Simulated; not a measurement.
{"formula": "LaRh3", "space_group": "R-3m", "property": "band gap", "method": {"name": "HSE06, without phonons or spin–orbit coupling", "program": "dft", "known_error": "In our tests HSE06 closed several narrow gaps, of up to 0.3 eV, and an optical one of 0.75 eV. A zero can also be false where the real crystal has a lower symmetry."}, "structure": {"cell": {"a": 5.318, "c": 26.576}, "sites": [["La", "3a", 0, 0, 0], ["La", "6c", 0, 0, 0.1382], ["Rh", "3b", 0, 0, 0.5], ["Rh", "6c", 0, 0, 0.3324], ["Rh", "18h", 0.1674, 0.8326, 0.2525]], "relaxed_in": "r²SCAN", "starting_structure": "a measured one from the Crystallography Open Database"}, "values": {"band_gap_eV": 0.0}, "measured": ["Measured on LaRh3 (phase not stated): band gap 0 eV (a metal, no gap).", "Measured on LaRh3 (CeNi3 type, P63/mmc): band gap 0 eV (a metal, no gap)."], "ground_state": {"method": "r²SCAN", "program": "dft", "energy_above_hull_meV_per_atom": 0, "band_gap_eV": 0.0, "magnetic_order": "none"}, "run_times": {"this_property": ["HSE06 single point with band energies (12 atoms, 64 k-points, bands at 7 k-points): 2.6 min on 16 vCPUs (AMD EPYC)."]}}